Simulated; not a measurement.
{"formula": "CoPt", "space_group": "P4/mmm", "property": "dilute substitutional solute", "of": {"solute": "Rh"}, "method": {"name": "r²SCAN supercell, relaxed in a fixed cell and corrected for its strain", "program": "dft", "known_error": "In pure non-magnetic metals, plain r²SCAN missed 22 measured heats of solution by 0.13 eV on average and up to 0.5, 32 changes of volume by 0.6 Å³ and up to 3.8, with transition metals' the worst, and 18 bindings with a vacancy by 0.07 eV and up to 0.2, and all three heats at saturation were 0.3 to 0.7 eV too high; no compound was checked; no magnet was checked in this functional."}, "notes": ["Those differ slightly, which adds to the error of any difference between the runs, and can by itself fail a check.", "One atom of Rh took the place of one of Co or Pt in a ferromagnetic supercell of 64 atoms that repeats every 10.6 Å, and the atoms were relaxed in the fixed cell. Each of two unlike sites was calculated.", "No site between the atoms was calculated. Each relaxation kept its starting symmetry, so a lower form with less would have been missed. Zero-point motion and the entropy of vibrations are left out.", "The values leave out spin–orbit coupling.", "The remaining notes are on the crystal's structure and ground state.", "r²SCAN puts the magnetic metals Cr, Fe and Co too low in energy beside many of their compounds, so one that has been made can seem unstable, most of all where that element is among its competing phases.", "r²SCAN can give a metal moments that are too large, or that the real one lacks, and can choose the wrong order."], "values": {"replaces": "Co", "heat_of_solution_from_its_element_eV": 0.08, "chemical_potential_of_the_replaced_atom_for_that_heat_from_its_element_eV": -0.1, "heat_of_solution_at_saturation_eV": 0.08, "change_of_volume_Å3_per_solute_atom": 3.7, "solute_moment_μB": 0.9}, "structure": {"cell": {"a": 2.675, "c": 3.732}, "sites": [["Co", "1a", 0, 0, 0], ["Pt", "1d", 0.5, 0.5, 0.5]], "relaxed_in": "r²SCAN", "starting_structure": "a measured one from the Crystallography Open Database"}, "ground_state": {"method": "r²SCAN", "program": "dft", "energy_above_hull_meV_per_atom": 2, "magnetic_order": "ferromagnetic"}, "notes_on_the_results": {"notes": ["Its heat of solution on Co is 0.08 eV, counted from fcc Rh (space group Fm-3m). That is for the growth of the host that favours the solute most, with a chemical potential, counted from the element at 0 K, of −0.10 eV for Co, in equilibrium with solid CoPt₂ from Alexandria. It would be 0.17 eV on Pt, in the growth that favours each. None of the compounds of Rh that were calculated would form first in that growth, so the heat at saturation is the same. The higher that is, the less dissolves.", "Relaxing moves the nearest atoms: 8 Pt by 0.04 Å outwards on average; 4 Co by under 0.01 Å on average. By the cell's stress and the host's bulk modulus, each atom of Rh would swell the crystal by 3.7 Å³, or 28% of a mean atom's volume. The Rh has a moment of 0.89 μB, along the host's. It changes the crystal's net moment by −1.12 μB."]}, "run_times": {"this_property": ["Choice of a supercell: 5 s on 16 vCPUs (Intel Xeon).", "r²SCAN single point, 3 runs (2 atoms, 6,144 k-points, spin-polarised): 11 to 41 s each on 4 vCPUs, summing to 93 s.", "r²SCAN single point, 4 runs (64 atoms, spin-polarised): from 68 s (16 k-points) to 5.7 min (192 k-points) on 16 vCPUs (AMD EPYC), summing to 13 min.", "r²SCAN relaxation in a fixed cell, 4 runs (64 atoms, 16 k-points, spin-polarised): from 56 s (3 steps) to 95 s (5 steps) on 16 vCPUs (AMD EPYC), summing to 4.9 min.", "r²SCAN single point, 2 runs (64 atoms, 16 k-points, spin-polarised): 4.8 to 6.8 min each on 16 vCPUs.", "Together these used 8.1 vCPU-hours.", "Its runs, timed or not, include those on the perfect crystal, but not any shared ones behind its elements' energies and its competing phases."]}}